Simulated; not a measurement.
{"formula": "CrTi5N6", "space_group": "C2/m", "property": "plasma frequency and Fermi velocity", "method": {"name": "r²SCAN", "program": "The DFT code and BoltzTraP2 26.3.1", "known_error": "In our tests on 28 metals, its plasma frequencies missed the measured ones by 13% in the median and were mostly too high, most of all in the magnets Fe and FeSn, at 1.7 and 2.6 times the measured."}, "notes": ["BoltzTraP2 interpolated the bands from 2112 irreducible k-points. The sums over the Fermi surface are at 300 K, without spin–orbit coupling. The plasma frequency is Drude's, unscreened. All electrons are taken to have one mean free path λ, which isn't calculated. Correlations that make electrons heavier are left out.", "These are the figures of the magnetic order that is given, and can change much with that order.", "The remaining notes are on the crystal's structure and ground state.", "r²SCAN can give a metal moments that are too large, or that the real one lacks, and can choose the wrong order."], "structure": {"cell": {"a": 5.167, "b": 8.958, "c": 5.165, "beta": 109.56}, "sites": [["Cr", "2a", 0, 0, 0], ["Ti", "2d", 0, 0.5, 0.5], ["Ti", "4g", 0, 0.3336, 0], ["Ti", "4h", 0, 0.1625, 0.5], ["N", "4i", 0.2457, 0, 0.7545], ["N", "8j", 0.247, 0.1643, 0.2491]], "relaxed_in": "r²SCAN", "starting_structure": "a calculated one from the Alexandria database"}, "values": {"plasma_frequency_eV": 3.95, "rms_fermi_velocity_1e5_m_per_s": 4.2, "resistivity_times_mean_free_path_1e-16_ohm_m2": 13.8, "lowest_plasma_frequency_eV": 2.86, "highest_plasma_frequency_eV": 4.84, "resistivity_times_mean_free_path_along_best_axis_1e-16_ohm_m2": 9.48, "resistivity_times_mean_free_path_along_worst_axis_1e-16_ohm_m2": 24.4}, "ground_state": {"method": "r²SCAN", "program": "dft", "energy_above_hull_meV_per_atom": 26, "magnetic_order": "antiferromagnetic"}, "notes_on_the_results": {"notes": ["The plasma frequency is 4.84 eV at 3° from [101], 3.90 along b and 2.86 at 2° from [10−1], with a root mean square of 3.95. On their own k-mesh, these sums have 0.32 states per eV and atom at the Fermi level.", "The resistivity times λ is 9.48 × 10⁻¹⁶ Ω m² at 3° from [101], 14.2 along b and 24.4 at 3° from [10−1], with a harmonic mean of 13.8."]}, "run_times": {"this_property": ["r²SCAN single point with band energies, 11 runs (24 atoms, 448 k-points, spin-polarised): from 56 s (bands at 100 k-points) to 97 s (bands at 528 k-points) on 16 vCPUs (AMD EPYC), summing to 14 min.", "BoltzTraP2, band interpolation and Boltzmann transport, 4 runs (24 atoms, 20 bands): from 5 s (100 irreducible k-points) to 29 s (2,112 irreducible k-points) on 4 vCPUs (AMD EPYC), summing to 46 s.", "Together these used 3.8 vCPU-hours."]}}